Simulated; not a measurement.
{"formula": "Li3Er2ScSe6", "space_group": "C2/m", "property": "effective masses", "method": {"name": "r²SCAN without spin–orbit coupling or phonons, as the bare bands' conductivity masses, averaged over each edge's carriers at 300 K", "program": "Our DFT code and BoltzTraP2 26.3.1", "known_error": "We have no test with 4f electrons in the core, and in our tests against HSE06 with spin–orbit coupling, r²SCAN's mean masses were 8% off for the electrons of 12 semiconductors and 13% off for the holes of nine, which were mostly too light."}, "notes": ["A carrier's mass is the harmonic mean over directions.", "The distance to the next band is the least at one k-point, among the states within 0.1 eV of the edge.", "Real 4f levels, which are left out, can lie within the gap, and then take the place of a band edge.", "Coordinates of k are in the reciprocal axes of the conventional cell.", "The remaining notes are on the crystal's structure and ground state.", "Er is calculated as trivalent, with its 4f electrons held in the core, so their moment and levels are left out. Its PAW file is pslibrary's, regenerated with an added f projector that was set by agreement with VASP.", "The gap in r²SCAN is typically 20 to 30% too narrow, by our tests."], "structure": {"cell": {"a": 6.872, "b": 11.905, "c": 6.844, "beta": 109.53}, "sites": [["Li", "2a", 0, 0, 0], ["Li", "4g", 0, 0.3358, 0], ["Er", "4h", 0, 0.1669, 0.5], ["Sc", "2d", 0, 0.5, 0.5], ["Se", "4i", 0.258, 0, 0.7454], ["Se", "8j", 0.2442, 0.3381, 0.7472]], "relaxed_in": "r²SCAN", "starting_structure": "a calculated one from the Alexandria database"}, "values": {"electron_mass_mₑ": 0.54, "electron_masses_by_direction_mₑ": {"along b": 0.46, "at 10° from a": 0.5, "at 10° from the normal to the ab plane": 0.7}, "electron_density_of_states_mass_mₑ": 1.2, "effective_density_of_conduction_states_at_300_K_per_cm3": 3.3e+19, "conduction_bottom_at": "zone-boundary point k = (0, 1, 0)", "distance_to_the_next_conduction_band_eV": 0.42, "hole_mass_mₑ": 0.81, "hole_masses_by_direction_mₑ": {"normal to the ab plane": 0.48, "along b": 1.2, "along a": 1.2}, "hole_density_of_states_mass_mₑ": 2.6, "effective_density_of_valence_states_at_300_K_per_cm3": 1e+20, "valence_top_at": "near k = (0, 0.22, 0)", "distance_to_the_next_valence_band_eV": 0.0}, "ground_state": {"method": "r²SCAN", "program": "our DFT code", "energy_above_hull_meV_per_atom": 4, "magnetic_order_without_4f_moments": "none"}, "run_times": {"this_property": ["Our DFT code, r²SCAN single point with band energies, 5 runs (12 atoms, 36 k-points): from 7 s (bands at 296 k-points) to 43 s (bands at 260 k-points) on 16 vCPUs, summing to 1.7 min.", "Our DFT code, r²SCAN single point with band energies (12 atoms, 36 k-points, bands at 1 k-point): 13 s on 4 vCPUs (Intel Xeon).", "BoltzTraP2, band interpolation and Boltzmann transport (12 atoms, 6 bands, 584 irreducible k-points): 7 s on 4 vCPUs (Intel Xeon).", "Together these used 28 vCPU-minutes."]}}